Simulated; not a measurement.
{"formula": "RuOsP4", "space_group": "P2/m", "property": "Mössbauer parameters", "of": {"nucleus": "189Os"}, "method": {"name": "r²SCAN", "program": "dft", "known_error": "These runs use's own PAW data, which differ from the ground state's."}, "notes": ["The parameters are for atoms at rest. Velocities are for the γ ray of 36.2 keV. The coupling is eQVzz, for the ground level's tabulated quadrupole moment Q of +860 mb (Stone, IAEA, INDC(NDS)-0833, 2021).", "The isomer shift is against a source of ¹⁸⁹Ir, from the density at the nucleus by a straight line that is fitted to the measured shifts of 5 sites. So few sites, none of them in an alloy, make the known error itself unsure, and three of them are complex ions, which we calculated in salts of our own choice. We haven't compared this nucleus's calculated couplings with measured ones.", "Spin–orbit coupling is left out, which can move the gradients at and beside Os. In our tests it moved some heavy elements' by next to nothing, and Bi's in Bi₂Se₃ by over half."], "values": {"sites": {"Os": {"isomer_shift_mm_per_s": 0.13, "quadrupole_coupling_mm_per_s": 29.18, "Vzz_1e21_V_per_m2": 41.0, "asymmetry": 0.7, "Vzz_axis": "along b"}}}, "structure": {"cell": {"a": 5.108, "b": 2.922, "c": 5.906, "beta": 90.06}, "sites": [["Ru", "1a", 0, 0, 0], ["Os", "1h", 0.5, 0.5, 0.5], ["P", "2m", 0.1628, 0, 0.6272], ["P", "2n", 0.3367, 0.5, 0.1264]], "relaxed_in": "r²SCAN", "starting_structure": "a calculated one from the Open Quantum Materials Database"}, "ground_state": {"method": "r²SCAN", "program": "dft", "energy_above_hull_meV_per_atom": 0, "magnetic_order": "none"}, "notes_on_the_results": {"notes": ["By Löwdin's projections in the DFT code, Os's d orbitals hold 7.13 electrons, and dxy + dx²−y² − (dxz + dyz)/2 − dz² is +0.25, with z along the axis of Vzz. These counts move charge from anions to cations, so they compare only between sites with like neighbours, and to about 0.03 electron. A positive imbalance makes Vzz more positive, but uneven p orbitals, which aren't counted, often outweigh it.", "The remaining notes are on the crystal's structure and ground state.", "At its size, the gap in r²SCAN is typically 20 to 40% too narrow, by our tests, and can be under half the real one."]}, "run_times": {"this_property": ["r²SCAN single point with electric field gradients (6 atoms, 420 k-points): 13 s on 4 vCPUs (Intel Xeon).", "r²SCAN single point (6 atoms, 420 k-points): 17 s on 4 vCPUs (Intel Xeon).", "Together these used 2.0 vCPU-minutes."]}}